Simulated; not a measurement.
{"formula": "Rb2AgAs3Se6", "space_group": "P2_1/c", "property": "point defect", "of": {"defect": "Pr on Ag's site"}, "method": {"name": "DD-RSH-CAM supercell at one k-point, with the atoms held where r²SCAN+rVV10 left them after a search in PBEsol, and corrected for its size, with the 4f electrons of Pr held in the core, as many as Pr³⁺ has", "program": "VASP 6.6.1, with our DFT code for the band gap and the permittivities, and pydefect 0.10.1 for the correction", "known_error": "This sort of defect wasn't checked systematically, but donors' levels deeper than 0.1 eV were 0.4 eV from measured ones on average, and anion vacancies' 0.2 eV; any level at which the 4f shell of Pr gains or loses an electron is missing, and so is any charge that needs one."}, "notes": ["Charges from +2 to 0 were calculated, in a supercell of 96 atoms whose images lie 14.9 Å apart. There, at one mean-value k-point, away from Γ, VASP relaxed eleven defect structures with PBEsol, and then, with r²SCAN+rVV10, the best at each charge that the defect held. A relaxation stops, often at its first step in the second functional, once it is predicted to gain under 4 meV more in the first or 8 meV in the second, and that gain is counted. One that runs out of steps may have up to 50 meV left. The size correction (after Kumagai and Oba) uses a static permittivity of 8.1 to 10.9 by axis.", "VASP then ran DD-RSH-CAM on four of the defect's structures and on the perfect cell, with the atoms held. Those are the states that were stable in r²SCAN or might become so, and the hybrid hasn't tested any other charge. The valence-band top is the perfect cell's highest level, moved by r²SCAN's step from its k-point to the true top, and the gap of 2.6 eV is DD-RSH-CAM's by our DFT code. DD-RSH-CAM's share of exact exchange falls from 100% at short range to 16% at long range, which is the inverse of the crystal's electronic permittivity, and is half way between at 0.4 Å.", "Only the nearest neighbours are listed, so longer bonds may be left out.", "The remaining notes are on the crystal's structure and ground state.", "r²SCAN+rVV10 puts Cu's and Ag's filled d levels too high, so such a compound's gap is typically 0.6 to 1.1 eV too narrow, and can close."], "caution": "Some of these results are doubtful; see the notes after them.", "structure": {"cell": {"a": 12.712, "b": 7.702, "c": 18.233, "beta": 128.44}, "sites": [["Rb", "4e", 0.0799, 0.1105, 0.2328], ["Rb", "4e", 0.2763, 0.6299, 0.6104], ["Ag", "4e", 0.0285, 0.0057, 0.425], ["As", "4e", 0.2811, 0.0905, 0.6541], ["As", "4e", 0.3399, 0.5442, 0.3684], ["As", "4e", 0.3898, 0.1613, 0.5065], ["Se", "4e", 0.0858, 0.2358, 0.0505], ["Se", "4e", 0.1578, 0.6783, 0.231], ["Se", "4e", 0.2241, 0.1051, 0.9182], ["Se", "4e", 0.2531, 0.5832, 0.9567], ["Se", "4e", 0.3855, 0.2113, 0.8086], ["Se", "4e", 0.4567, 0.2354, 0.6606]], "relaxed_in": "r²SCAN+rVV10", "starting_structure": "a measured one from the Crystallography Open Database"}, "values": {"host_band_gap_eV": 2.63, "stable_charges": [2, 0], "further_charges_may_be_stable": true, "transition_levels": [{"charges": "+2/0", "above_valence_band_eV": 0.93, "below_conduction_band_eV": 1.7}]}, "ground_state": {"method": "r²SCAN+rVV10", "program": "our DFT code", "energy_above_hull_meV_per_atom": 0, "magnetic_order": "none"}, "notes_on_the_results": {"notes": ["As the Fermi level rises through the gap, the defect's charge goes from +2 to 0. (+2/0) lies 0.93 eV above the valence-band top and 1.70 eV below the conduction-band bottom. It takes more than one electron at once (negative U), and there the charge +1 lies 0.11 eV higher. No negative state was found to be stable in the gap.", "Counting from the valence-band top, the study from r²SCAN+rVV10's energies, in HSE06's gap of 2.1 eV, has (+2/0) at 0.63 eV. That puts (+2/0) 1.51 eV below HSE06's conduction-band bottom.", "At a charge of +2, it has 5 Se at 2.84 to 3.21 Å and 1 Ag at 3.46 Å, where Ag had 4 Se at 2.63 to 2.77 Å and 1 Ag at 3.24 Å, and lies 0.5 Å off the site. At a charge of 0, it has 5 Se at 2.88 to 3.07 Å, 1 As at 3.11 Å and 1 Ag at 3.49 Å, where Ag had 4 Se at 2.63 to 2.77 Å and 1 Ag at 3.24 Å, and lies 0.5 Å off the site, and 3 Se atoms have moved 0.5 to 0.7 Å off their sites.", "At a charge of +1, DD-RSH-CAM leaves a force of 0.8 eV/Å, net of any in the perfect cell, on an atom of a localised state that misses being stable by 0.11 eV, so that state might gain up to some tenths of an eV by relaxing.", "The 4f electrons of Pr are held in the core, so any band edge, level or trapping that they would bring is left out. No run was made at a negative charge, since the search stops where PBEsol shows no level of the defect's own for more electrons, so such a state isn't ruled out."]}, "run_times": {"this_property": ["Our DFT code, r²SCAN DFPT permittivity and Born charges with their ground state (48 atoms, 12 k-points, further k-points of its own for the field's response): 3.3 min on 16 vCPUs (Intel Xeon).", "Our DFT code, RPA@r²SCAN dielectric matrix at one q-point with its ground state (48 atoms, 1 k-point, 5,833 empty bands, 100 eV screening cutoff): 20 min on 16 vCPUs (Intel Xeon).", "Our DFT code, DD-RSH-CAM single point (48 atoms, 4 k-points): 32 min on 32 vCPUs (Intel Xeon).", "Our DFT code, DD-RSH-CAM's screened stand-in single point with band energies (48 atoms, 4 k-points, bands at 3 k-points): 2.8 h on 32 vCPUs (Intel Xeon).", "Our DFT code, r²SCAN single point, 2 runs (48 atoms): 16 s (12 k-points) and 36 s (32 k-points) on 16 vCPUs (Intel Xeon).", "Our DFT code, r²SCAN single point with band energies, 4 runs (48 atoms): from 36 s (18 k-points, bands at 4 k-points) to 1.9 min (12 k-points, bands at 43 k-points) on 16 vCPUs, summing to 4.4 min.", "Our DFT code, HSE06 single point with band energies (48 atoms, 4 k-points, bands at 3 k-points): 3.0 h on 32 vCPUs (Intel Xeon).", "Our DFT code, r²SCAN DFPT Γ-point phonons, permittivity and Born charges with their ground state (48 atoms, 12 k-points, further k-points of its own for the field's response): 9.8 min on 16 vCPUs (Intel Xeon).", "pydefect, finite-size charge corrections, 19 runs: 2 to 3 s each on 4 vCPUs, summing to 45 s.", "Its runs, timed or not, include those on the perfect crystal, and the semilocal search for the defect's structures."]}}